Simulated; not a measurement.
{"formula": "KCl", "space_group": "Fm-3m", "property": "the electronic and static permittivities, Born charges and optical vibrations at Γ", "method": {"name": "the dielectric response, starting from the crystal as relaxed in revPBE+D3", "program": "our DFT code", "run_in": "revPBE+D3", "as_run": ["Our DFT code calculated the response to a field and the vibrations at Γ by perturbation theory in revPBE+D3, for the relaxed crystal."], "by_quantity": ["birefringence: revPBE+D3, of the electrons alone, at long wavelengths; in size", "refractive index: revPBE+D3, of the electrons alone, at long wavelengths"], "in_general": "Perturbation theory gives the electronic permittivity and, except in most magnets, the Born charges. Where it can't take the ground state's functional, another stands in. Harmonic vibrations give the ions' part. Against measurements, r²SCAN's electronic permittivity was typically 5% off (HSE06's 2%), at worst 31% high or 66% low, and the top frequency 3%. Across 120 crystals, r²SCAN's static permittivity was typically 4% off below 20, and 21% above. Our DFT code gives the electrons' response and force constants. A repeat uses VASP. Our own scripts take slopes where runs give only forces or Berry phases, impose symmetry and sum rules, find the modes, and apply Gonze and Lee's formulas."}, "notes": ["Our DFT code calculated the response to a field and the vibrations at Γ by perturbation theory in revPBE+D3, for the relaxed crystal."], "values": {"electronic_permittivity": 2.27, "static_permittivity": 5.1, "refractive_index": 1.507, "birefringence": 0, "lowest_optical_vibration_at_Γ_in_cm⁻¹": 139, "highest_vibration_at_Γ_without_the_longitudinal_shift_in_cm⁻¹": 139, "highest_vibration_at_Γ_with_the_longitudinal_shift_in_cm⁻¹": 207}, "structure": {"cell": {"a": 6.323}, "sites": [["K", "4a", 0, 0, 0], ["Cl", "4b", 0.5, 0.5, 0.5]], "relaxed_in": "revPBE+D3", "starting_structure": "a measured one from the Crystallography Open Database"}, "notes_on_the_results": {"notes": ["Electronic permittivity ε∞, with the ions held: 2.27. Well below the gap and above the vibrations, the mean gives a refractive index of 1.507.", "Born charges in e, as means over directions: K +1.13, Cl −1.13.", "Static permittivity, with the ions free and the cell held: 5.05. The ions' part comes from the vibration at 139 cm⁻¹, whose kinetic energy is 52% Cl and 48% K.", "Optical vibrations at Γ, without the longitudinal shift, in cm⁻¹: 139* (×3). Those marked * are infrared-active. With the field that a long polar wave brings, the highest frequency in any direction is 207 cm⁻¹."]}, "run_times": {"this_calculation": ["Our DFT code, revPBE+D3 DFPT Γ-point phonons, permittivity and Born charges with their ground state (2 atoms, 5×5×5 k-mesh): 20 s on 4 vCPUs (Intel Xeon)."]}}